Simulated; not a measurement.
{"material": "Mg3Pd", "space_group": "P6_3cm (185)", "method": "Plane-wave PAW DFT in our DFT code, on a perfect, fully ordered crystal, which may really be disordered, or stable only at another pressure or temperature. The main method, r²SCAN, relaxed it at 0 K within its space group, and searched its primitive cell for a lower electronic or magnetic state. Its Fermi surface is in r²SCAN, PBEsol, LAK (the meta-GGA of Lebeda, Aschebrock and Kümmel), HSE06 and r²SCAN with spin–orbit coupling, all from that structure and any moments, with no further search. Spin–orbit coupling is left out unless it's named. The interpolated bands were cut into sheets at a row of energies, for a thermal mean at 295 K, and Chambers's formula was summed over the electrons' semiclassical orbits on them, without magnetic breakdown. Except in any section on phonons, the scattering isn't calculated. Every state is assumed to have either the same mean free path λ or the same relaxation time, whose size then cancels from the weak-field Hall coefficient. In r²SCAN, PBEsol, LAK and HSE06 the sheets are the program's coarser ones, since the run with the usual ones failed. The Hall tensors for assumed scattering in r²SCAN, PBEsol, LAK and HSE06, at 295 K, and any bands' parts of them, come instead from further runs, in which our own code summed the weak-field limit of Chambers's formula over the sheets' triangles, with no orbits. Those sheets were cut at the usual accuracy.", "definitions": "The Hall tensor R is that of E = (R B) × J, and is negative for electrons. Its mean is a third of its trace. The Hall density is 1/|eR|, from that mean, and counts the carriers only for a single round pocket. ρλ is the resistivity times an equal path, and its mean is that of the mean conductivity. The Hall mobility is the size of the mean R over the mean resistivity, so in an anisotropic metal it mixes directions. It's left out where the anisotropy is extreme, or puts it above the mobility for every choice of axes. The ballistic conductance is per area of the named plane. x lies along a, y in the plane of a and b, and z at right angles to both.", "tests": "Our tests, as shares of a Hall tensor's largest component (or of 0.5e-10 m³/C, if that is more), for assumed scattering: in the main method, finer meshes and sheets moved about 4,000 metals' tensors at 0 K by a median 0.3%, about one in 100 by over 10%, and the worst by 56%. Our own sum over the triangles stands in for the orbits where the usual sheets failed, where ρλ differs over tenfold between directions, or where the tensors at 0 and 295 K lie very far apart. In PBEsol, VASP with BoltzTraP2 repeated 131 cells of up to 8 atoms within a median 2.5% for equal paths and 5% for equal times, though a tenth were over about 20% off, and the worst 73%. The finer settings moved the mean transverse magnetoresistance at 100 T nm by a median 0.3% of itself and up to 20%, where it's over 0.001%. HSE06's k-mesh is twice as coarse as the others', and neither it nor the phonons' meshes were tested.", "lab_check": "Our Hall coefficients missed their lab check, which was fixed beforehand for equal paths. In 15 nonmagnetic compounds at room temperature, two of them silicides and none an aluminide, the main method's differed from the measured ones by a median 59%, with one sign wrong, and 5 of 14 elements' signs were wrong too. For equal times the compounds' differed by 57%, with no sign wrong. With the phonons' own scattering they differed by 39%, with no sign wrong, in the 14 that gave a value. Most of the measurements are of films or were read off figures, and three doubtful ones were left out. Other studies of three of our worst misses, which we looked for only afterwards, differ from those used by up to tenfold and lie nearer to ours, so these figures may overstate our errors up to twofold.", "series": ["The Mg–Pd system: Hall coefficients", "Crystals in P6_3cm with 2+4+6+6 Mg and 6 X in the primitive cell: Hall coefficients"], "doubts": ["Some of these results are doubtful; see the notes after them."], "with_the_phonons'_scattering": "Its phonons weren't calculated, so its stability is unchecked too.", "Hall_coefficient_at_295_K_for_assumed_scattering_1e-10_m3_C": {"r²SCAN": {"equal_mean_free_paths": {"field along a": 1.47, "field along c": -1.84, "mean": 0.367}, "equal_relaxation_times": {"field along a": 2.33, "field along c": -0.354, "mean": 1.44}}, "PBEsol": {"equal_mean_free_paths": {"field along a": 0.958, "field along c": -1.17, "mean": 0.249}, "equal_relaxation_times": {"field along a": 1.83, "field along c": -0.167, "mean": 1.17}}, "LAK": {"equal_mean_free_paths": {"field along a": 1.42, "field along c": -2.42, "mean": 0.139}, "equal_relaxation_times": {"field along a": 2.3, "field along c": -0.492, "mean": 1.37}}, "HSE06": {"equal_mean_free_paths": {"field along a": 1.11, "field along c": -1.34, "mean": 0.295}, "equal_relaxation_times": {"field along a": 1.82, "field along c": -0.301, "mean": 1.11}}}, "no_result": {"r²SCAN with spin–orbit coupling": "It ran out of memory."}, "its_mean_for_equal_paths": {"sign": "All 4 methods with a value have it positive, though they share that assumption.", "range_across_methods_1e-10_m3_C": 0.228, "as_percent_of_their_mean_size": 87.0}, "from_that_mean": {"r²SCAN": {"sign": "as of holes", "Hall_density_1e22_per_cm3": 17.0, "Hall_density_per_atom": 3.27, "Hall_mobility_for_each_nm_of_path_cm2_V_s": 0.287}, "PBEsol": {"sign": "as of holes", "Hall_density_1e22_per_cm3": 25.1, "Hall_density_per_atom": 4.81, "Hall_mobility_for_each_nm_of_path_cm2_V_s": 0.205}, "HSE06": {"sign": "as of holes", "Hall_density_1e22_per_cm3": 21.1, "Hall_density_per_atom": 4.05, "Hall_mobility_for_each_nm_of_path_cm2_V_s": 0.242}}, "by_band_in_r²SCAN_for_equal_paths": {"about": "The bands near the Fermi level, upwards in energy, but for those with next to no part. Two that a screw axis sticks together on a face of the zone count as one.", "bands": [{"percent_of_the_conductivity": 1.9, "part_of_the_mean_Hall_coefficient_1e-10_m3_C": 0.599}, {"percent_of_the_conductivity": 51.0, "part_of_the_mean_Hall_coefficient_1e-10_m3_C": 5.33}, {"percent_of_the_conductivity": 44.0, "part_of_the_mean_Hall_coefficient_1e-10_m3_C": -4.19}, {"percent_of_the_conductivity": 3.1, "part_of_the_mean_Hall_coefficient_1e-10_m3_C": -1.37}]}, "magnetoresistance": {"about": "The rise of the resistivity in a field, in % and to no finer than 0.001, for equal paths. It depends only on the field times the path. A mean is over fields and currents along x, y and z. These values have no lab check.", "transverse_mean": {"r²SCAN": {"100 T nm": 11.0, "1000 T nm": 160.0}, "PBEsol": {"100 T nm": 11.0, "1000 T nm": 170.0}, "LAK": {"100 T nm": 11.0, "1000 T nm": 160.0}, "HSE06": {"100 T nm": 11.0, "1000 T nm": 170.0}}, "longitudinal_mean": {"r²SCAN": {"100 T nm": 5.4, "1000 T nm": 50.0}, "PBEsol": {"100 T nm": 5.6, "1000 T nm": 50.0}, "LAK": {"100 T nm": 5.3, "1000 T nm": 50.0}, "HSE06": {"100 T nm": 5.5, "1000 T nm": 50.0}}, "in_r²SCAN_at_100_T_nm": {"field along x": {"current along x": 6.3, "current along y": 12.0, "current along z": 10.0}, "field along y": {"current along x": 12.0, "current along y": 6.3, "current along z": 10.0}, "field along z": {"current along x": 10.0, "current along y": 10.0, "current along z": 3.5}}}, "Fermi_surface": {"r²SCAN": {"rho_lambda_1e-16_ohm_m2": {"along a": 13.4, "along c": 11.7, "mean": 12.8}, "mean_speed_1e5_m_s": 7.61, "ballistic_conductance_1e15_S_m2": {"(0001)": 0.608, "(10-10)": 0.553, "(11-20)": 0.567, "(10-11)": 0.595}}, "PBEsol": {"rho_lambda_1e-16_ohm_m2": {"along a": 12.6, "along c": 11.3, "mean": 12.2}, "mean_speed_1e5_m_s": 7.53, "ballistic_conductance_1e15_S_m2": {"(0001)": 0.635, "(10-10)": 0.583, "(11-20)": 0.599, "(10-11)": 0.627}}, "LAK": {"rho_lambda_1e-16_ohm_m2": {"along a": 13.6, "along c": 11.7, "mean": 12.9}, "mean_speed_1e5_m_s": 7.61, "ballistic_conductance_1e15_S_m2": {"(0001)": 0.607, "(10-10)": 0.547, "(11-20)": 0.561, "(10-11)": 0.59}}, "HSE06": {"rho_lambda_1e-16_ohm_m2": {"along a": 12.8, "along c": 11.2, "mean": 12.2}, "mean_speed_1e5_m_s": 8.74, "ballistic_conductance_1e15_S_m2": {"(0001)": 0.637, "(10-10)": 0.577, "(11-20)": 0.593, "(10-11)": 0.623}}}, "at_0_K": {"Hall_coefficient_1e-10_m3_C": {"r²SCAN": {"equal_mean_free_paths": {"field along a": 1.77, "field along c": -1.96, "mean": 0.524}, "equal_relaxation_times": {"field along a": 2.3, "field along c": -0.397, "mean": 1.4}}, "r²SCAN with spin–orbit coupling": {"equal_mean_free_paths": {"field along a": 1.28, "field along c": -1.58, "mean": 0.327}, "equal_relaxation_times": {"field along a": 1.99, "field along c": -0.629, "mean": 1.11}}}, "largest_change_of_a_component_with_finer_meshes_and_sheets_in_r²SCAN": {"equal_mean_free_paths": {"1e-10_m3_C": 0.017, "percent_of_the_largest_component": 0.8}, "equal_relaxation_times": {"1e-10_m3_C": 0.011, "percent_of_the_largest_component": 0.5}}}, "copper_calculated_likewise": {"Hall_coefficient_at_295_K_1e-10_m3_C": {"with_the_phonons'_scattering": {"r²SCAN": -0.399, "PBEsol": -0.389, "RPBE": -0.477}, "equal_mean_free_paths": {"r²SCAN": -0.357, "PBEsol": -0.358, "LAK": -0.35, "HSE06": -0.375}, "equal_relaxation_times": {"r²SCAN": -0.452, "PBEsol": -0.453, "LAK": -0.444, "HSE06": -0.472}}, "transverse_magnetoresistance_at_100_T_nm_percent": {"r²SCAN": 0.027, "PBEsol": 0.027, "LAK": 0.027, "HSE06": 0.028}}, "structure_in_r²SCAN": {"conventional_cell": {"lengths_A": [7.9522, 7.9522, 8.4048], "angles_deg": [90.0, 90.0, 120.0]}, "primitive_vectors_A": [[7.9522, 0.0, 0.0], [-3.9761, 6.8868, 0.0], [0.0, 0.0, 8.4048]], "fractional_sites": [["Mg", 0.0, 0.0, 0.0002], ["Mg", 0.0, 0.0, 0.5002], ["Mg", 0.3333, 0.6667, 0.1221], ["Mg", 0.6667, 0.3333, 0.6221], ["Mg", 0.3333, 0.6667, 0.6221], ["Mg", 0.6667, 0.3333, 0.1221], ["Mg", 0.2794, 0.0, 0.2431], ["Mg", 0.0, 0.2794, 0.2431], ["Mg", 0.7206, 0.7206, 0.2431], ["Mg", 0.7206, 0.0, 0.7431], ["Mg", 0.0, 0.7206, 0.7431], ["Mg", 0.2794, 0.2794, 0.7431], ["Mg", 0.3771, 0.0, 0.9002], ["Mg", 0.0, 0.3771, 0.9002], ["Mg", 0.6229, 0.6229, 0.9002], ["Mg", 0.6229, 0.0, 0.4002], ["Mg", 0.0, 0.6229, 0.4002], ["Mg", 0.3771, 0.3771, 0.4002], ["Pd", 0.328, 0.0, 0.5721], ["Pd", 0.0, 0.328, 0.5721], ["Pd", 0.672, 0.672, 0.5721], ["Pd", 0.672, 0.0, 0.0721], ["Pd", 0.0, 0.672, 0.0721], ["Pd", 0.328, 0.328, 0.0721]]}, "notes_on_the_results": {"doubts": ["In HSE06 the program warned of a possible lower state, with a gap or unpaired spins, though true metals can get that warning too. None was searched for.", "In r²SCAN its bands' parts of the mean Hall coefficient for equal paths nearly cancel, so unequal scattering could change even its sign."]}, "run_times": ["r²SCAN relaxation of the crystal, with a search for lower electronic states, in our DFT code (24 atoms): 171 s on 32 vCPUs (AMD EPYC).", "r²SCAN Fermi sheets at 295 K, with their orbits in a magnetic field, in our DFT code, in which at least one calculation stopped for want of memory, 2 runs: 144 to 188 s each on 16 vCPUs (AMD EPYC 9755, Intel Xeon).", "r²SCAN Fermi sheets at 295 K, with their orbits in a magnetic field, in our DFT code (24 atoms): 290 s on 32 vCPUs (AMD EPYC).", "r²SCAN Fermi sheets at 0 K, with their orbits in a magnetic field, in our DFT code (24 atoms): 98 s on 16 vCPUs (AMD EPYC 9R45).", "PBEsol Fermi sheets at 295 K, with their orbits in a magnetic field, in our DFT code, in which at least one calculation stopped for want of memory, 2 runs: 121 to 210 s each on 16 vCPUs (Intel Xeon).", "PBEsol Fermi sheets at 295 K, with their orbits in a magnetic field, in our DFT code, in which at least one calculation stopped for want of memory: 77 s on 32 vCPUs (AMD EPYC).", "PBEsol Fermi sheets at 295 K, with their orbits in a magnetic field, in our DFT code (24 atoms): 562 s on 32 vCPUs (Intel Xeon).", "LAK Fermi sheets at 295 K, with their orbits in a magnetic field, in our DFT code, in which at least one calculation stopped for want of memory, 2 runs: 130 to 166 s each on 16 vCPUs (AMD EPYC, Intel Xeon).", "LAK Fermi sheets at 295 K, with their orbits in a magnetic field, in our DFT code (24 atoms): 191 s on 32 vCPUs (AMD EPYC).", "HSE06 Fermi sheets at 295 K, with their orbits in a magnetic field, in our DFT code, in which at least one calculation stopped for want of memory, 2 runs: 249 to 411 s each on 16 vCPUs (AMD EPYC 9755, Intel Xeon).", "HSE06 Fermi sheets at 295 K, with their orbits in a magnetic field, in our DFT code (24 atoms): 201 s on 32 vCPUs (AMD EPYC).", "r²SCAN with spin–orbit coupling Fermi sheets at 295 K, with their orbits in a magnetic field, in our DFT code, in which at least one calculation stopped for want of memory, 2 runs: 280 to 647 s each on 16 vCPUs (AMD EPYC, Intel Xeon).", "r²SCAN with spin–orbit coupling Fermi sheets at 295 K, with their orbits in a magnetic field, in our DFT code, in which at least one calculation stopped for want of memory, 2 runs: 310 to 747 s each on 32 vCPUs (Intel Xeon).", "r²SCAN with spin–orbit coupling Fermi sheets at 0 K, with their orbits in a magnetic field, in our DFT code, in which at least one calculation stopped for want of memory: 461 s on 16 vCPUs (AMD EPYC 9755).", "r²SCAN with spin–orbit coupling Fermi sheets at 0 K, with their orbits in a magnetic field, in our DFT code (24 atoms): 413 s on 32 vCPUs (Intel Xeon).", "r²SCAN Fermi sheets at 0 K, with their orbits in a magnetic field, in our DFT code, in which at least one calculation stopped for want of memory: 164 s on 16 vCPUs (Intel Xeon).", "r²SCAN Fermi sheets at 0 K, with their orbits in a magnetic field, in our DFT code (24 atoms): 168 s on 32 vCPUs (Intel Xeon).", "r²SCAN Fermi sheets at 295 K, for the sum over their triangles, in our DFT code, in which at least one calculation stopped for want of memory: 169 s on 16 vCPUs (Intel Xeon).", "r²SCAN Fermi sheets at 295 K, for the sum over their triangles, in our DFT code, in which at least one calculation stopped for want of memory: 56 s on 32 vCPUs (AMD EPYC).", "r²SCAN Fermi sheets at 295 K, for the sum over their triangles, in our DFT code (24 atoms): 1,780 s on 32 vCPUs (AMD EPYC).", "PBEsol Fermi sheets at 295 K, for the sum over their triangles, in our DFT code, in which at least one calculation stopped for want of memory, 2 runs: 103 to 192 s each on 16 vCPUs (AMD EPYC, Intel Xeon).", "PBEsol Fermi sheets at 295 K, for the sum over their triangles, in our DFT code, in which at least one calculation stopped for want of memory, 2 runs: 56 to 78 s each on 32 vCPUs (AMD EPYC, Intel Xeon).", "PBEsol Fermi sheets at 295 K, for the sum over their triangles, in our DFT code, 2 runs (24 atoms): 109 to 5,281 s each on 32 vCPUs (AMD EPYC, Intel Xeon).", "LAK Fermi sheets at 295 K, for the sum over their triangles, in our DFT code, in which at least one calculation stopped for want of memory, 2 runs: 175 to 227 s each on 16 vCPUs (AMD EPYC, Intel Xeon).", "LAK Fermi sheets at 295 K, for the sum over their triangles, in our DFT code, 2 runs (24 atoms): 477 to 1,982 s each on 32 vCPUs (AMD EPYC).", "HSE06 Fermi sheets at 295 K, for the sum over their triangles, in our DFT code, in which at least one calculation stopped for want of memory, 2 runs: 308 to 313 s each on 16 vCPUs (AMD EPYC).", "HSE06 Fermi sheets at 295 K, for the sum over their triangles, in our DFT code, in which at least one calculation stopped for want of memory, 2 runs: 168 to 287 s each on 32 vCPUs (AMD EPYC, Intel Xeon).", "HSE06 Fermi sheets at 295 K, for the sum over their triangles, in our DFT code, 2 runs (24 atoms): 155 to 3,101 s each on 32 vCPUs (AMD EPYC)."]}